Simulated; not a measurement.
{"material": "amorphous SiO₂/largely crystalline HfO₂ with an oxide layer of 50% Sr and 50% Zr, at 10.9×10¹⁴ cations/cm²", "family": "thinner and thicker dipole layers between amorphous silica and largely crystalline hafnia", "design": {"dopant": "Zr", "codopant": "Sr", "share": 50, "cations": 12}, "added_cations_1e14_per_cm2": {"Sr": 5.44, "Zr": 5.44}, "method": "Learned potentials made this structure. NEP89 quenched the two films, and PET-MAD relaxed them, and then, with every mass set to 25 u, melted the middle of the stack at 5000 K, held it at 3200 K for 4.5 ps, cooled it to 1400 K in 9 ps and then to 100 K, and relaxed it. r²SCAN at 500 eV (PAW, Γ point, dipole correction) then relaxed it for up to 12 steps, towards 0.12 eV/Å. Atoms tagged 0 stayed where the potentials put them, and those tagged 2 moved as one body. The undoped stacks' and crystalline oxides' values were calculated beforehand in the DFT code, with the same PAW files. A threshold shift is the vacuum step of a blank, which is the same stack with a layer of HfO₂, less this stack's. The blank's layer has as many cations as this one. What HSE06 adds to the blank is taken from a blank with eight. No cell was tested for whether bonds still join the silica to the hafnia.", "check_against_measurements": "At this dose the method failed its check. With La, Al and Y, mean shifts from the blank were 0.37 V off, where predicting no shift gives 0.29, though the three came out in the measured order. From the stack with no layer, which wasn't the check's zero, they were 0.20 V off. The measured values were interpolated or scaled from other doses, and the other elements and quantities are unchecked at this one. Measured with Sr alone, in other stacks: the most negative of five caps of unknown dose (Kirsch et al., Applied Physics Letters, 2008), whose shifts were 0.25 to 0.6 V in size (Sivasubramani et al., VLSI Symposium 2007). No measured shift was compared for Zr.", "limits": "There is no silicon channel, gate metal or fixed charge, and the layer was put at the interface by hand. The potentials have no explicit long-range electrostatics. PET-MAD's energies favour large dipoles more than r²SCAN's do, so it probably exaggerates differences between layers. The slab's free faces can set its gap. The melt's height is fixed by an assumed volume for each oxide, which the added thickness mostly repeats.", "note": "This is one small glass. Its step scatters from glass to glass by 0.6 to 1.2 V, depending on the layer, so only the mean of many is a prediction. A state's shares are as the DFT code divides it among the atoms, and another division would give other shares.", "zero_of_the_shifts": "The blank only adds HfO₂ to HfO₂, which should shift nothing, yet its vacuum step lies 0.41 ± 0.05 V from that of the stack with no layer, for an unknown cause. So the zero of these shifts is unsure by about that much, and those from the blank were mostly more negative than the measured ones.", "threshold_shift_of_all_cells_V": {"mean": -0.906, "standard_error": 0.074, "cells": 127, "mean_from_the_stack_with_no_layer": -0.501}, "r2SCAN": {"vacuum_step_hafnia_less_silica_eV": -0.148, "slab_gap_eV": 4.025, "highest_filled_state_shares": {"O": 0.95, "Si": 0.01, "Hf": 0.01, "Sr": 0.01, "Zr": 0.01}, "lowest_empty_state_shares": {"O": 0.66, "Si": 0.3, "Hf": 0.01, "Sr": 0.03, "Zr": 0.0}, "threshold_shift_V": -1.109, "largest_force_left_eV_per_angstrom": 0.072, "dopants": {"Sr": {"effective_coordination_number": 5.17, "oxygen_bond_angstrom": 2.565, "share_of_its_oxygens_on_Si": 0.48, "share_of_its_oxygens_on_Hf": 0.48}, "Zr": {"effective_coordination_number": 5.62, "oxygen_bond_angstrom": 2.118, "share_of_its_oxygens_on_Si": 0.04, "share_of_its_oxygens_on_Hf": 0.81}}, "Si_O_Si_bridges": 43, "oxygens_on_one_Si": 9, "O_O_bonds": 0}, "HSE06_on_that_structure": {"vacuum_step_hafnia_less_silica_eV": -0.313, "slab_gap_eV": 5.033}, "structure_from_the_learned_potentials": {"cell_angstrom": [10.5, 10.5, 31.0], "elements": "O Si Si O O Si Si O O Si O O Si O O O O O Si O O O O O O O O O Si O O Si O O O Si Si O O O Si O O O Si O O Si O O Si Si Si O Si O O O O Si O O Si Si Si O Si Si O O O O Hf Hf O Hf Hf O O O Hf Hf O O O O O O O O O O Hf O O O Hf Hf Hf O O O O O O Hf O Hf O O O O O O O O O Hf Hf Hf O O O Hf O O O Hf O O Hf Hf Hf O O Hf O O Hf O O Hf O Hf Sr O O O O O O O Zr O O Sr Zr Sr O Sr Zr O Zr O O Zr O O Zr O Sr O O Sr", "tags": "100010111110100100110000101010101110111100001000010111000110101000100110121112112212122212122221121221112221121211222221211111121211212222111122111111111111111111111111111111", "positions_angstrom": [[0.038, 0.195, 10.05], [2.773, 7.508, 6.329], [5.548, 6.995, 7.133], [3.584, 1.217, 8.074], [1.891, 2.169, 9.77], [3.217, 6.475, 8.839], [9.594, 6.019, 10.661], [2.026, 3.134, 13.692], [3.172, 0.081, 10.559], [5.783, 8.841, 13.045], [7.388, 2.58, 9.674], [2.497, 7.604, 7.928], [1.261, 1.729, 13.391], [8.548, 8.969, 6.171], [0.393, 4.509, 6.907], [9.139, 9.362, 12.02], [6.854, 7.806, 7.645], [10.115, 5.268, 9.27], [3.326, 1.42, 9.638], [4.573, 9.898, 12.618], [9.142, 8.653, 8.741], [6.147, 5.694, 6.371], [2.276, 0.732, 5.941], [8.913, 0.657, 7.708], [2.216, 8.57, 12.129], [10.33, 0.14, 5.564], [0.514, 1.914, 11.987], [8.212, 4.478, 7.615], [0.476, 1.693, 10.417], [4.796, 1.503, 5.791], [8.794, 4.729, 11.328], [2.027, 4.667, 6.861], [2.899, 6.701, 10.409], [9.762, 2.651, 9.936], [4.653, 2.244, 10.154], [0.05, 9.358, 9.162], [5.786, 3.374, 9.75], [2.373, 0.544, 13.108], [5.18, 7.545, 13.721], [5.482, 10.47, 17.605], [6.69, 4.342, 7.072], [7.545, 0.778, 5.448], [4.416, 7.71, 6.177], [2.776, 3.269, 6.451], [8.045, 8.945, 10.985], [5.593, 3.934, 8.214], [2.401, 5.958, 5.893], [9.656, 5.201, 7.723], [9.346, 6.672, 7.112], [8.213, 2.308, 12.224], [8.824, 0.057, 6.176], [2.301, 4.348, 14.775], [1.62, 7.456, 11.08], [0.871, 8.241, 9.91], [1.202, 10.078, 6.269], [2.55, 5.073, 8.349], [4.798, 6.534, 8.493], [0.436, 6.421, 11.546], [6.012, 4.264, 11.01], [6.364, 1.635, 6.204], [8.485, 7.225, 10.643], [6.475, 1.238, 7.787], [8.572, 3.135, 10.965], [3.366, 1.736, 6.558], [7.773, 1.135, 8.77], [0.888, 9.844, 7.859], [3.048, 9.988, 12.088], [8.456, 7.984, 7.437], [6.737, 3.186, 5.96], [1.853, 5.838, 14.544], [7.655, 10.403, 9.926], [1.851, 8.677, 5.675], [2.007, 0.674, 20.422], [4.607, 2.213, 25.127], [9.358, 5.157, 16.814], [8.013, 3.188, 21.359], [0.553, 4.561, 17.637], [2.856, 1.065, 25.551], [6.568, 8.342, 16.624], [7.198, 6.614, 18.727], [2.854, 10.131, 24.023], [6.359, 10.129, 24.022], [4.639, 4.947, 19.754], [4.606, 3.466, 23.545], [1.729, 4.337, 19.314], [6.359, 8.756, 25.492], [9.857, 8.755, 25.503], [8.118, 8.718, 23.54], [3.694, 1.98, 20.797], [2.854, 6.317, 25.552], [6.37, 10.093, 21.967], [4.607, 0.742, 23.736], [9.854, 4.875, 24.028], [8.106, 5.994, 23.732], [6.358, 1.064, 25.55], [2.839, 10.038, 21.913], [8.155, 9.795, 21.098], [4.606, 7.464, 25.124], [1.048, 4.102, 21.225], [1.098, 8.718, 23.54], [8.109, 3.468, 23.543], [10.024, 9.909, 21.906], [9.104, 7.747, 20.927], [1.475, 6.575, 17.961], [1.106, 0.745, 23.734], [2.853, 4.877, 24.03], [4.605, 5.991, 23.737], [0.605, 8.567, 17.783], [5.514, 1.434, 15.219], [6.358, 3.506, 25.498], [0.838, 2.157, 20.843], [8.109, 0.745, 23.731], [7.476, 2.693, 17.717], [8.1, 4.499, 19.852], [1.105, 3.466, 23.548], [2.852, 8.757, 25.491], [6.356, 6.316, 25.55], [8.109, 2.212, 25.125], [6.356, 4.878, 24.027], [0.737, 8.131, 21.429], [4.608, 8.716, 23.54], [8.188, 6.874, 14.573], [2.888, 4.625, 21.893], [6.573, 10.366, 15.938], [3.173, 7.47, 21.11], [7.711, 9.786, 19.176], [8.538, 1.414, 20.536], [8.108, 7.464, 25.123], [6.182, 7.727, 20.782], [9.852, 3.504, 25.501], [7.665, 6.403, 20.662], [8.015, 6.677, 16.466], [1.103, 7.465, 25.124], [10.444, 0.004, 18.14], [9.853, 6.312, 25.552], [9.857, 10.126, 24.025], [9.856, 1.061, 25.552], [1.104, 5.992, 23.736], [4.566, 8.845, 21.482], [6.144, 2.682, 20.286], [1.279, 9.106, 19.825], [4.634, 3.683, 21.345], [2.856, 3.506, 25.503], [1.106, 2.211, 25.13], [8.95, 2.977, 15.356], [4.746, 9.851, 19.82], [0.944, 6.262, 20.79], [9.466, 8.025, 16.849], [2.845, 0.953, 18.644], [9.654, 4.441, 21.883], [6.393, 5.1, 16.692], [6.765, 9.774, 13.968], [6.454, 4.26, 18.525], [1.605, 3.763, 16.167], [10.227, 2.682, 17.815], [9.558, 9.007, 14.353], [2.915, 6.228, 19.538], [1.54, 1.159, 16.672], [6.577, 8.563, 11.622], [3.374, 7.306, 15.671], [5.494, 3.415, 15.745], [6.498, 4.74, 21.899], [4.781, 1.336, 19.0], [6.798, 3.682, 14.302], [4.888, 2.979, 17.771], [8.86, 1.203, 18.339], [0.267, 1.317, 14.563], [4.2, 7.376, 18.342], [5.893, 8.498, 18.567], [1.702, 9.103, 16.316], [6.034, 1.728, 12.808], [3.922, 4.324, 14.999], [8.332, 0.578, 16.321], [6.777, 5.753, 12.889]]}, "structure_after_r2SCAN": {"cell_angstrom": [10.5, 10.5, 31.0], "elements": "O Si Si O O Si Si O O Si O O Si O O O O O Si O O O O O O O O O Si O O Si O O O Si Si O O O Si O O O Si O O Si O O Si Si Si O Si O O O O Si O O Si Si Si O Si Si O O O O Hf Hf O Hf Hf O O O Hf Hf O O O O O O O O O O Hf O O O Hf Hf Hf O O O O O O Hf O Hf O O O O O O O O O Hf Hf Hf O O O Hf O O O Hf O O Hf Hf Hf O O Hf O O Hf O O Hf O Hf Sr O O O O O O O Zr O O Sr Zr Sr O Sr Zr O Zr O O Zr O O Zr O Sr O O Sr", "tags": "100010111110100100110000101010101110111100001000010111000110101000100110121112112212122212122221121221112221121211222221211111121211212222111122111111111111111111111111111111", "positions_angstrom": [[0.071, 0.19, 10.056], [2.773, 7.508, 6.329], [5.548, 6.995, 7.133], [3.584, 1.217, 8.074], [1.817, 2.219, 9.626], [3.217, 6.475, 8.839], [9.549, 5.99, 10.653], [2.108, 3.192, 13.512], [3.049, 0.094, 10.464], [5.726, 8.902, 12.891], [7.297, 2.556, 9.692], [2.497, 7.604, 7.928], [1.242, 1.847, 13.241], [8.548, 8.969, 6.171], [0.393, 4.509, 6.907], [9.157, 9.292, 11.875], [6.854, 7.806, 7.645], [10.115, 5.268, 9.27], [3.249, 1.453, 9.607], [4.512, 9.948, 12.453], [9.142, 8.653, 8.741], [6.147, 5.694, 6.371], [2.276, 0.732, 5.941], [8.913, 0.657, 7.708], [2.164, 8.587, 12.089], [10.33, 0.14, 5.564], [0.492, 2.112, 11.845], [8.212, 4.478, 7.615], [0.426, 1.73, 10.308], [4.796, 1.503, 5.791], [8.773, 4.671, 11.289], [2.027, 4.667, 6.861], [2.868, 6.691, 10.404], [9.625, 2.563, 9.792], [4.558, 2.278, 10.159], [0.05, 9.358, 9.162], [5.728, 3.369, 9.746], [2.284, 0.599, 12.966], [5.106, 7.632, 13.594], [5.454, 10.535, 17.391], [6.69, 4.342, 7.072], [7.545, 0.778, 5.448], [4.416, 7.71, 6.177], [2.776, 3.269, 6.451], [8.015, 8.902, 10.888], [5.593, 3.934, 8.214], [2.401, 5.958, 5.893], [9.656, 5.201, 7.723], [9.346, 6.672, 7.112], [8.211, 2.233, 12.179], [8.824, 0.057, 6.176], [2.345, 4.457, 14.55], [1.575, 7.437, 11.077], [0.86, 8.212, 9.876], [1.202, 10.078, 6.269], [2.55, 5.073, 8.349], [4.798, 6.534, 8.493], [0.38, 6.413, 11.534], [5.964, 4.268, 10.991], [6.364, 1.635, 6.204], [8.414, 7.16, 10.565], [6.475, 1.238, 7.787], [8.525, 3.089, 10.929], [3.366, 1.736, 6.558], [7.773, 1.135, 8.77], [0.888, 9.844, 7.859], [2.968, 10.013, 11.994], [8.456, 7.984, 7.437], [6.737, 3.186, 5.96], [1.882, 5.927, 14.235], [7.634, 10.391, 9.878], [1.851, 8.677, 5.675], [1.995, 0.764, 20.215], [4.651, 2.286, 24.87], [9.368, 5.242, 16.582], [8.047, 3.279, 21.113], [0.565, 4.644, 17.404], [2.9, 1.137, 25.294], [6.575, 8.43, 16.396], [7.236, 6.723, 18.474], [2.898, 10.203, 23.767], [6.403, 10.202, 23.765], [4.661, 5.018, 19.51], [4.65, 3.538, 23.288], [1.757, 4.42, 19.064], [6.403, 8.829, 25.235], [9.901, 8.828, 25.246], [8.161, 8.79, 23.284], [3.698, 2.056, 20.578], [2.898, 6.39, 25.296], [6.419, 10.133, 21.708], [4.651, 0.814, 23.479], [9.898, 4.948, 23.771], [8.15, 6.066, 23.476], [6.401, 1.137, 25.293], [2.849, 10.097, 21.662], [8.215, 9.891, 20.853], [4.65, 7.536, 24.867], [1.073, 4.202, 20.98], [1.142, 8.79, 23.284], [8.153, 3.54, 23.286], [10.106, 10.001, 21.634], [9.113, 7.844, 20.666], [1.495, 6.657, 17.698], [1.149, 0.817, 23.478], [2.897, 4.949, 23.774], [4.649, 6.064, 23.48], [0.613, 8.648, 17.545], [5.412, 1.494, 15.032], [6.402, 3.578, 25.241], [0.842, 2.269, 20.592], [8.152, 0.817, 23.475], [7.439, 2.744, 17.453], [8.109, 4.574, 19.591], [1.149, 3.539, 23.291], [2.896, 8.829, 25.235], [6.4, 6.388, 25.294], [8.152, 2.284, 24.869], [6.4, 4.95, 23.77], [0.825, 8.22, 21.173], [4.651, 8.789, 23.284], [8.137, 6.95, 14.371], [2.922, 4.721, 21.633], [6.529, 10.44, 15.738], [3.125, 7.572, 20.871], [7.706, 9.848, 18.951], [8.556, 1.497, 20.275], [8.152, 7.536, 24.866], [6.139, 7.722, 20.539], [9.896, 3.576, 25.245], [7.694, 6.488, 20.401], [8.011, 6.746, 16.268], [1.147, 7.537, 24.868], [10.42, 0.078, 17.883], [9.897, 6.384, 25.296], [9.9, 10.198, 23.769], [9.9, 1.133, 25.296], [1.148, 6.065, 23.48], [4.591, 8.892, 21.236], [6.155, 2.747, 20.044], [1.301, 9.186, 19.546], [4.655, 3.756, 21.106], [2.9, 3.579, 25.246], [1.149, 2.283, 24.873], [8.91, 3.067, 15.161], [4.775, 9.928, 19.605], [0.95, 6.344, 20.502], [9.472, 8.094, 16.623], [2.835, 1.018, 18.441], [9.672, 4.534, 21.62], [6.4, 5.164, 16.482], [6.715, 9.86, 13.76], [6.442, 4.329, 18.313], [1.658, 3.892, 15.95], [10.213, 2.768, 17.555], [9.51, 9.133, 14.239], [2.918, 6.302, 19.295], [1.551, 1.252, 16.474], [6.526, 8.559, 11.487], [3.365, 7.375, 15.509], [5.469, 3.471, 15.566], [6.534, 4.801, 21.645], [4.773, 1.4, 18.799], [6.769, 3.708, 14.116], [4.865, 3.049, 17.562], [8.85, 1.284, 18.095], [0.234, 1.468, 14.402], [4.211, 7.46, 18.117], [5.908, 8.578, 18.347], [1.689, 9.199, 16.074], [5.968, 1.787, 12.68], [3.965, 4.472, 14.783], [8.301, 0.626, 16.078], [6.649, 5.807, 12.817]]}, "run_times": ["melt and quench of 2 cells with the learned potential PET-MAD, 64 runs (174 atoms): 2,868 to 5,263 s each on 4 vCPUs (AMD EPYC, Intel Xeon).", "r²SCAN relaxation, 127 runs (174 atoms): 126 to 1,047 s each on 16 vCPUs (AMD EPYC, Intel Xeon).", "HSE06 single point, 4 runs (174 atoms): 421 to 773 s each on 16 vCPUs (AMD EPYC)."]}